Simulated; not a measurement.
{"formula": "TiPd3Zn2", "space_group": "P4/mmm", "property": "relaxed structure and formation energy", "method": {"name": "r²SCAN", "program": "dft", "known_error": "On alloys and other crystals with few anions or none in our tests, it missed measured formation enthalpies by 0.05 eV per atom and volumes by 1.5% on average. Its competing phases and elements may have used any of our builds. Put on one zero, their energies agreed within 0.13 meV per atom in nine of ten, but about one magnetic run in fifty ended in another state."}, "notes": ["A learned potential took the relaxation's first steps, and DFT finished it. No distortion of lower symmetry was looked for, except any that an order of spins or orbitals brings, so the crystal may be unstable against one.", "The hull is built from a list of measured and predicted phases of these elements, in the same method. Most of those were relaxed by a learned potential and then loosely by DFT, which in a few left the potential's cell as it was.", "In our tests the cohesive energies of 22 transition metals missed by 0.4 eV per atom on average, and a compound carries its elements' errors in proportion.", "The states at the Fermi level are averaged over about 0.1 eV.", "A label such as Pd1 counts that element's sites, in the structure's order.", "The formation energy is relative to ω-Ti (lower in r²SCAN than its usual form), fcc Pd (ferromagnetic in r²SCAN, unlike the real metal; the moments lower that metal by about 10 meV per Pd atom) and hcp Zn.", "Our list of phases has no other structure of this formula, so none was compared.", "r²SCAN can give a metal moments that are too large, or that the real one lacks, and can choose the wrong order."], "caution": "Some of these results are doubtful; see the notes after them.", "structure": {"cell": {"a": 2.879, "c": 10.441}, "sites": [["Ti", "1a", 0, 0, 0], ["Pd", "1d", 0.5, 0.5, 0.5], ["Pd", "2h", 0.5, 0.5, 0.1788], ["Zn", "2g", 0, 0, 0.34]], "relaxed_in": "r²SCAN", "before_relaxation": {"source": "a calculated one from the Alexandria database", "space_group": "P4/mmm", "cell": {"a": 2.886, "c": 10.694}, "sites": [["Ti", "1a", 0, 0, 0], ["Pd", "1d", 0.5, 0.5, 0.5], ["Pd", "2h", 0.5, 0.5, 0.1752], ["Zn", "2g", 0, 0, 0.3392]]}}, "values": {"formation_energy_eV_per_atom": -0.596, "energy_above_hull_meV_per_atom": 25, "cohesive_energy_eV_per_atom": 3.92, "band_gap_eV": 0.0, "states_at_fermi_level_per_eV_per_atom": 0.36, "unenhanced_sommerfeld_coefficient_mJ_per_K2_per_mol_of_atoms": 0.86, "density_g_per_cm3": 9.55, "volume_Å3_per_atom": 14.42, "magnetic_order": "ferromagnetic", "kind_of_order_is_decided_in_this_method": false, "net_moment_μB_per_formula_unit": 0.77, "dimensions_of_bonding": 3, "is_polar": false, "nearest_neighbours_Å": {"Pd–Zn": 2.63, "Ti–Pd": 2.76}, "neighbours": {"Ti": "8 Pd at 2.76 Å and 4 Ti at 2.88 Å [cuboctahedron]", "Pd1": "8 Zn at 2.63 Å and 4 Pd at 2.88 Å [cuboctahedron]", "Pd2": "4 Zn at 2.64 Å, 4 Ti at 2.76 Å and 4 Pd at 2.88 Å [cuboctahedron]", "Zn": "8 Pd (4 at 2.63 and 4 at 2.64 Å) and 4 Zn at 2.88 Å [cuboctahedron]"}, "shortest_distances_of_other_pairs_Å": {"Ti–Zn": 3.55}, "lowest_mixture_of_other_formulas": [{"formula": "TiPd2Zn", "space_group": "I4/mmm", "share_of_atoms": 0.667, "formation_energy_eV_per_atom": -0.634, "structure_is_from": "Alexandria"}, {"formula": "PdZn", "space_group": "P4/mmm", "share_of_atoms": 0.333, "formation_energy_eV_per_atom": -0.596, "structure_is_from": "the Materials Project"}], "energy_above_that_mixture_meV_per_atom": 25}, "notes_on_the_results": {"notes": ["The magnetic order is undecided, since the lowest states are too close to rank with confidence."]}, "run_times": {"relaxation_and_ground_state": ["The learned potential PET-MAD, first guess at the structure, which DFT may not use (6 atoms): 10 s on 4 vCPUs (AMD EPYC).", "r²SCAN single point, 6 runs: from 8 s (6 atoms, 128 k-points, spin-polarised) to 24 s (6 atoms, 1,152 k-points, spin-polarised) on 4 vCPUs (AMD EPYC), summing to 90 s.", "r²SCAN single point, 7 runs (spin-polarised): from 13 s (12 atoms, 256 k-points, light settings) to 49 s (24 atoms, 288 k-points) on 16 vCPUs (AMD EPYC), summing to 2.5 min.", "r²SCAN relaxation, 3 runs (spin-polarised): from 12 s (6 atoms, 486 k-points, 6 steps) to 79 s (24 atoms, 288 k-points, 5 steps) on 16 vCPUs, summing to 2.6 min.", "r²SCAN single point, 2 runs (12 atoms, 256 k-points, spin-polarised, light settings): 47 s each on 4 vCPUs (AMD EPYC).", "r²SCAN single point with band energies (6 atoms, 1,152 k-points, bands at 241 k-points, spin-polarised): 10 s on 16 vCPUs (AMD EPYC).", "Together these used 98 vCPU-minutes."]}}